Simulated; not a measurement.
{"film": "amorphous In₂O₃", "defect": "one Cl in place of an O", "series": "Cl atoms in place of O in amorphous In₂O₃, from site to site", "method": "Plane-wave PAW DFT in our DFT code, at the one k-point (¼, ¼, ¼) and at the film's own fixed lattice. r²SCAN found the structures, with the middle of a smooth cutoff at 330 eV in the searches and then at 540 eV. HSE06, DD-PBE0 and HISS are single points at those structures, at 510 eV. DD-PBE0 has 1/ε∞ = 0.243 of exact exchange, by the film's calculated ε∞, and HISS is a double range-separated hybrid. An even number of electrons was relaxed without spin, and then tested for a lower magnetic state in r²SCAN, but not in the hybrids. \"HSE06, relaxed\" is no single point, but has each structure converged again in HSE06. At each charge DFT relaxed starting structures about the site. Where a first round of those gave a form of the wanted sort, with an even number of electrons, a learned potential proposed more. The lowest form of that sort was taken, which needn't be the lowest in the cell. Where hops were searched, it then settled, step by step, into any lower minimum that it reaches with its charge kept, either over less than 0.2 eV or, if that minimum is no hop away, by a way no higher than its lowest hop. The film wasn't annealed about it. At +1 it's the ion Cl⁻ at the chosen O's site, or within 2.5 Å of it. At −1, r²SCAN searched for a form that traps two further electrons on metals, of which one lies within 4.2 Å of that site or of the ion. Where there is none, or the level (+1/−1) lies over the conduction edge, it's a shallow donor as far as this search shows, and any such trap is at most metastable. Its starts had the ion at or beside its site, so that form and level are for an ion that has had no time to diffuse away. Parting into a neutral vacancy and a distant ion is often lower, and is estimated apart, where both were calculated. That adds the vacancy's formation energy to that of the added ion that is its cell's lowest in r²SCAN, with no interaction or barrier. Charge 0 wasn't searched, since all three traps of one electron that we tested gave it to the band in a larger cell. A formation energy has the Fermi level at the same method's conduction edge, counts Cl from ½Cl₂ and O from ½O₂ at rest, and has Kumagai and Oba's correction for a charge's images. A level (q/q′) is the Fermi level at which those charges' lowest forms tie. Unless they say otherwise, levels are counted from the same method's conduction edge in the perfect cell, with its atoms at rest, so a positive one is in the band. The valence edge is that cell's highest filled level, and a level under it means that the holes would rather be in the band. Two charges' forms may lie at different places, and what is calculated from both then includes the energy of that move. The edges are from a 2×2×2 mesh through Γ. Electrons that spread over more than a quarter of the atoms are the band's, and give no value. Atoms' charges and spins, lengths and harmonic wavenumbers are r²SCAN's, the last with all but the defect's own atoms held. A free energy adds the ideal gases, those atoms' modes and an O₂'s spin states, less the chosen O's three modes for each O of the film that those atoms include or replace, and no other change in the film's vibrations or edges. To see whether the glass itself had relaxed, each of r²SCAN's forms was undone and relaxed, which can miss a gain. A form one hop away wasn't, and may include one. It's the end of a hop that was recorded, and others may end lower. In, Ga and Zn count as bonded to O, F or N within 2.65, 2.35 and 2.5 Å, and to Cl within 0.35 more. Two anions are bonded within 2.1 Å, or 2.3 with Cl. A metal's count of O leaves out an added O₂. Its bond to O is broken or made if it passes that length by 0.15 Å on both sides. Coordinates are in Å from the middle of the defect's anions, or from the O that has most of a lone hole, as are a form's distances to the chosen site and to other forms. The film's change leaves out any atom that is added or taken out, with its bonds.", "film's_making": "The film is modelled by 7 cubic, periodic and stoichiometric cells of 180 atoms, with no surface and no hydrogen of their own. A learned potential cooled each from a melt, at 30 K/ps from 1,900 to 700 K, at no pressure. Most compositions were cooled more slowly, but those like this one then tend to crystallise. 5 more of this film's cells were dropped for beginning to crystallise. r²SCAN relaxed the cells to zero pressure, though a cube keeps a shear stress of about 1 GPa, and aged them: it put a vacancy (neutral, and +2) or a proton at each O, or a hydride beside each metal atom, relaxed, undid that and relaxed again, and kept any form that was over 0.04 eV lower with no O–O or metal–metal bond. A wider search can still find lower ones. A sputtered or ALD film isn't made so, and its structure may differ.", "known_errors": "At 30 sites of ten such defects in three compositions, r²SCAN's search was repeated with up to twice the starts and other random shakes. Of their 55 forms, 51 kept their energy within 0.05 eV. The other four differed by 0.3 to 0.5 eV (20 to 35% of r²SCAN's mean gap), two each way, so a search can miss a lower form. The two that fell were among the five traps beside F or Cl, so the level (+1/−1) may well be too high, there by 0.15 eV. In cells four times as large, relaxed again in r²SCAN at the lower cutoff and with no new search, 55 formation energies moved by 0.13 eV, and 39 levels by 0.12 (root mean squares; both about 9% of that gap). Those of charged added O, of two holes and of two trapped electrons moved by up to 0.5. At the same structures, 16 r²SCAN levels differed in VASP by 0.04 eV, and 47 formation energies by 0.08 (root mean squares; 3 and 6% of that gap). At 15 sites this defect's formation energy at +1 was higher there, by 0.13 eV (9%) on average, for a reason that we haven't traced. From each method's conduction edge, 27 two-electron levels of added O, and of N, F or Cl in an O's place, lay on average 0.60 eV higher in r²SCAN than in the RPA with G₀W₀'s edge, and 0.42 higher in HSE06 (20 and 14% of G₀W₀'s gap). DD-PBE0's and HISS's differed from the RPA's by 2 and 4% of it (root mean squares).", "lab_check": "No energy or level of this defect in an amorphous film was compared with a measurement, so those and their trends with composition are unchecked. In crystals, the enthalpies of making ZnCl₂, GaCl₃ and InCl₃ from their metals' oxides and Cl₂, with O₂ given off, were compared with measured ones, at 298 K and with r²SCAN's harmonic modes. HSE06's were 0.06 eV off for each Cl (a root mean square; 25% of these small enthalpies), within our bar of 0.2 eV, r²SCAN's 28%, DD-PBE0's 24% and HISS's 9%. HSE06's changes between metals were off by 12% of the measured changes, within our bar of 50%. None has dispersion, which would lower these open crystals, so errors may cancel there. HSE06's gap of amorphous InGaZnO₄ is 21% under measured ones, and DD-PBE0's and HISS's are 8 to 9% over.", "cell": {"atoms": "In72 O108", "side_Å": 13.59, "film's_density_g/cm³": 6.77}, "site": "cell 7, site 129 (In4), an O that was chosen at random, apart from its cell's others", "that_O_in_the_perfect_film": {"its_metals_(and_how_many_O_each_has)": "In at 2.09 Å (6 O), In at 2.14 Å (6 O), In at 2.21 Å (5 O), In at 2.27 Å (6 O)", "Bader_charge_e": -1.3, "electron's_potential_energy_over_the_mean_at_O_eV": 0.04, "atoms_within_3.5_Å_of_it_xyz": "O 0.00 0.00 0.00; In -1.48 -0.44 1.40; In -0.89 -0.57 -1.86; In 1.23 -1.83 0.15; In 1.64 1.34 -0.83; O 0.66 0.59 -2.54; O 0.18 -1.89 1.96; O -2.49 -1.32 -0.56; O 2.78 -0.55 -0.51; O 0.27 -2.46 -1.62; O -1.15 1.50 2.35; O 2.27 1.61 1.21; O 0.43 3.14 -0.69; O -2.34 1.15 -2.00; In 0.91 2.10 2.65"}, "cell's_gap_eV": {"r²SCAN": 1.05, "HSE06": 2.04, "DD-PBE0": 2.67, "HISS": 3.0, "HSE06, relaxed": 2.14}, "calculated_static_permittivity_in_the_correction": 15.9, "charges": [{"charge": "+1", "starting_structures": "26, of which 1 went to another place or bonding", "it_is": "a chloride ion", "its_anions": [{"atom": "Cl", "its_metals_(and_how_many_O_each_has)": "In at 2.49 Å (5 O), In at 2.57 Å (5 O), In at 2.64 Å (5 O)", "Bader_charge_e": -0.66}], "from_the_chosen_site_Å": 0.84, "film's_change": {"furthest_move": "In by 1.80 Å", "move_over_0.5_Å": "4 In and 7 O", "bonds_broken": "6 In–O", "bonds_made": "8 In–O"}, "atoms_within_3.5_Å_xyz": "Cl 0.00 0.00 0.00; In -1.45 -1.69 1.13; In -0.63 -1.12 -2.23; In 2.28 0.73 -1.12; O -0.72 1.02 2.37; O 1.01 2.51 -1.16; O 1.18 -0.19 -2.69; In -1.03 2.38 -1.55; O 0.57 -2.47 1.64; O 2.73 0.99 0.99; O -2.19 -1.92 -1.00; O -1.97 0.60 -2.31; In 1.32 1.47 2.42; O -3.05 -0.22 1.03; In 1.66 -2.84 -0.07; O 3.06 -1.30 -0.57; O 0.52 -2.86 -1.77", "its_own_atoms'_wavenumbers_cm⁻¹": [300, 263, 153], "formation_energy_eV": {"r²SCAN": 1.46, "HSE06": 1.64, "DD-PBE0": 1.91, "HISS": 2.15, "HSE06, relaxed": 1.67}, "of_which_the_images'_correction_in_r²SCAN_eV": 0.06, "to_add_for_a_free_energy_eV": {"against": "1 bar of Cl₂ and 0.2 bar of O₂"}}, {"charge": "−1", "starting_structures": "51, of which 32 shared their charge with a band, or had no bond to hold it", "it_is": "a chloride ion, with two electrons trapped near it", "its_anions": [{"atom": "Cl", "its_metals_(and_how_many_O_each_has)": "In at 2.55 Å (5 O), In at 2.61 Å (4 O), In at 2.71 Å (6 O)", "Bader_charge_e": -0.67}], "trapped_electrons": {"of_the_highest_filled_level": "In with 3 O has 33% (and gains 0.83 e), In with 4 O has 8% (and gains 0.25 e)", "closest_of_those_metals": "In–In at 3.06 Å, against 3.66 in the perfect film"}, "from_the_chosen_site_Å": 1.36, "film's_change": {"furthest_move": "O by 4.21 Å", "move_over_0.5_Å": "6 O and 6 In", "bonds_broken": "7 In–O", "bonds_made": "10 In–O"}, "atoms_within_3.5_Å_xyz": "Cl 0.00 0.00 0.00; In -0.40 -1.62 -1.94; In 2.45 0.22 -0.88; O -0.65 0.21 2.61; In -1.13 -1.89 1.58; O 1.40 -0.75 -2.43; O -1.88 -2.27 -0.43; O -1.71 2.51 0.61; In 1.39 0.77 2.66; O 2.83 0.40 1.26; O -2.09 -0.45 -2.42; O -2.95 -0.67 1.45", "its_own_atoms'_wavenumbers_cm⁻¹": [279, 219, 120], "trapped_electrons'_Kohn–Sham_level_from_the_conduction_edge_eV": {"r²SCAN": -0.02, "HSE06": -0.41, "DD-PBE0": -1.0, "HISS": -0.79, "HSE06, relaxed": -0.66}, "formation_energy_eV": {"r²SCAN": 3.21, "HSE06": 3.52, "DD-PBE0": 3.23, "HISS": 3.83, "HSE06, relaxed": 3.42}, "of_which_the_images'_correction_in_r²SCAN_eV": 0.07, "to_add_for_a_free_energy_eV": {"against": "1 bar of Cl₂ and 0.2 bar of O₂"}}], "between_the_charges'_forms_in_r²SCAN_Å": {"+1 and −1": 0.7}, "levels_from_the_conduction_edge_eV": {"(+1/−1)": {"r²SCAN": 0.88, "HSE06": 0.94, "DD-PBE0": 0.66, "HISS": 0.84, "HSE06, relaxed": 0.88}}, "stablest_of_these_charges_at_the_conduction_edge,_before_any_hop": {"r²SCAN": "+1", "HSE06": "+1", "DD-PBE0": "+1", "HISS": "+1", "HSE06, relaxed": "+1"}, "those_methods_agree_on_it": true, "formation_energy_of_this_site's_bare_vacancy,_before_any_settling_elsewhere,_by_charge_eV": {"+2": {"r²SCAN": 2.61, "HSE06": 2.62, "DD-PBE0": 3.19, "HISS": 3.71, "HSE06, relaxed": 2.69}, "0": {"r²SCAN": 3.47, "HSE06": 3.22, "DD-PBE0": 3.23, "HISS": 3.68, "HSE06, relaxed": 3.22}}, "energy_of_filling_it_from_½Cl₂,_with_electrons_at_the_conduction_edge_eV": {"from charge 0 to +1": {"r²SCAN": -2.01, "HSE06": -1.58, "DD-PBE0": -1.32, "HISS": -1.54, "HSE06, relaxed": -1.55}, "from charge +2 to +1": {"r²SCAN": -1.15, "HSE06": -0.98, "DD-PBE0": -1.28, "HISS": -1.56, "HSE06, relaxed": -1.02}}, "if_it_parts_into_that_vacancy_and_a_distant_ion": {"added_ions_compared_in_this_cell": 1, "formation_energy_of_the_lowest_at_−1_eV": {"r²SCAN": -0.62, "HSE06": -0.26, "DD-PBE0": -0.57, "HISS": -0.68, "HSE06, relaxed": -0.33}, "its_sum_with_the_neutral_vacancy's_eV": {"r²SCAN": 2.85, "HSE06": 2.96, "DD-PBE0": 2.66, "HISS": 3.0, "HSE06, relaxed": 2.89}, "that_sum_over_the_searched_form_at_−1_eV": {"r²SCAN": -0.36, "HSE06": -0.57, "DD-PBE0": -0.57, "HISS": -0.83, "HSE06, relaxed": -0.53}, "level_(+1/−1)_with_that_sum,_from_the_conduction_edge_eV": {"r²SCAN": 0.7, "HSE06": 0.66, "DD-PBE0": 0.37, "HISS": 0.43, "HSE06, relaxed": 0.61}, "note": "The bare vacancy is shallow in r²SCAN, so the band may take its electrons."}, "notes": ["At charge +1, this is the form into which it settled while its hops were searched, 0.11 eV under the first search's lowest in r²SCAN. ", "At charge −1, in r²SCAN, the highest filled level lies over the conduction edge or within 0.3 eV of it, so in a larger cell the band may take its electrons.", "At charge −1, the film doesn't go back once the defect is undone, but in r²SCAN stays 1.52 eV over where it began.", "At charge +1, r²SCAN's search also reached a form that is 0.11 eV lower, but isn't counted, as it has another place or bonding.", "In r²SCAN, HSE06, DD-PBE0, HISS and relaxed HSE06 it's a shallow donor here, unless the ion can leave its site behind, and this form at −1 is at most metastable."], "note_on_the_runs": "A run of rough relaxations has up to four, with the time of all and the steps of the longest.", "run_times": ["rough r²SCAN relaxations of a search, in our DFT code, 39 runs (180 atoms): 154 to 2,105 s each on 4 vCPUs (AMD EPYC, Intel Xeon).", "relaxations with a learned potential, and not DFT (180 atoms): 8 s on one shared H100.", "r²SCAN relaxation and single point, in our DFT code, 5 runs (180 atoms): 195 to 804 s each on 8 vCPUs (AMD EPYC, Intel Xeon).", "single points in HSE06, DD-PBE0, HISS, with the search for lower states, in our DFT code, 3 runs (180 atoms): 53 to 66 s each on one H100.", "HSE06 relaxation and single point, in our DFT code, 4 runs (180 atoms): 21 to 38 s each on one H100.", "r²SCAN force constants by finite differences, in our DFT code, 4 runs (180 atoms): 233 to 336 s each on 8 vCPUs (AMD EPYC, Intel Xeon).", "the molecule Cl₂ in each method, with its modes, in our DFT code (2 atoms): 307 s on 8 vCPUs (Intel Xeon).", "the molecule O₂ in each method, in our DFT code (2 atoms): 53 s on one H200.", "rough r²SCAN relaxations of a search, in our DFT code (180 atoms): 52 s on 8 vCPUs (AMD EPYC).", "r²SCAN relaxation and single point, in our DFT code (180 atoms): 17 s on one H200.", "single points in HSE06, DD-PBE0, HISS, with the search for lower states, in our DFT code (180 atoms): 46 s on one H200.", "single points in r²SCAN, HSE06, DD-PBE0, HISS, with the search for lower states, in our DFT code (180 atoms): 144 s on one H200.", "single points in HSE06, with the search for lower states, in our DFT code (180 atoms): 45 s on one H200."]}